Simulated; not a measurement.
{"material": "amorphous Si₉₃Mg₇ oxynitride with 40% N", "nominal_atomic_percent": {"Mg": 2.68, "N": 24.66, "O": 37.0, "Si": 35.65}, "how_its_cells_were_made": "The learned potential PET-MAD-S 1.6 cooled 6 melts of about 100 atoms (starting temperature 3900 to 4200 K) at 87 to 92 K/ps, with its pressure corrected to DFT's, to 45% of their starting temperature, and then to 300 K in a few ps. VASP, in r²SCAN+rVV10 without spin, then relaxed each glass's atoms and volume at 0 K. Springs kept the hot anions from pairing. So fast a quench leaves more disorder than a real glass has, and the composition may really crystallise or unmix.", "cell": "Number 2 of 6. One cell's values scatter about the glass's.", "atoms_in_the_cell": {"Mg": 2, "N": 24, "O": 36, "Si": 35}, "structure": {"method": "A learned potential's quench, last relaxed in r²SCAN+rVV10 by our DFT code.", "cubic_cell_side_angstrom": 10.585, "positions_angstrom": {"Mg": [[7.5, 8.63, 7.57], [5.85, 5.34, 8.09]], "N": [[9.09, 6.39, 2.52], [7.93, 8.28, 3.77], [3.99, 5.5, 7.02], [2.49, 9.88, 10.17], [2.0, 5.75, 9.1], [1.58, 7.19, 6.74], [8.64, 4.4, 0.34], [1.86, 4.21, 6.9], [9.06, 5.82, 5.36], [5.32, 3.21, 7.26], [9.78, 2.03, 1.41], [0.52, 7.52, 4.18], [6.1, 2.62, 10.02], [3.11, 3.12, 2.77], [0.48, 4.36, 2.26], [4.3, 1.08, 0.92], [8.33, 0.48, 3.27], [6.95, 2.42, 1.73], [10.38, 6.0, 0.0], [0.38, 3.46, 9.59], [8.82, 3.32, 3.67], [3.18, 0.77, 3.6], [8.6, 2.07, 9.66], [7.19, 9.54, 5.79]], "O": [[6.59, 0.04, 0.46], [5.17, 9.38, 3.94], [6.38, 2.22, 4.45], [5.84, 5.65, 9.93], [4.51, 0.83, 8.8], [2.58, 4.03, 0.47], [9.47, 7.79, 7.18], [0.77, 9.7, 7.19], [8.36, 8.72, 0.99], [0.23, 1.44, 3.47], [5.6, 7.18, 5.27], [6.42, 8.23, 9.87], [0.23, 0.67, 9.88], [4.28, 7.43, 0.59], [1.79, 1.32, 1.18], [0.14, 10.01, 1.6], [9.86, 10.15, 5.18], [8.17, 9.89, 9.09], [9.89, 3.42, 6.16], [1.39, 3.18, 4.58], [3.2, 3.24, 8.71], [7.24, 6.63, 7.42], [3.12, 6.48, 4.72], [6.57, 6.98, 1.63], [9.34, 5.24, 8.12], [2.7, 9.03, 5.06], [1.03, 1.52, 6.42], [7.45, 3.91, 6.04], [2.89, 5.9, 2.26], [3.12, 8.71, 2.56], [0.54, 8.06, 9.12], [6.84, 1.14, 7.83], [1.7, 7.58, 0.77], [3.61, 2.63, 5.69], [9.32, 0.82, 7.34], [5.22, 4.62, 4.87]], "Si": [[7.4, 9.38, 10.47], [2.28, 5.8, 7.41], [3.56, 3.65, 7.1], [5.91, 1.51, 0.75], [7.64, 3.03, 0.2], [10.33, 2.91, 2.83], [2.25, 4.42, 2.0], [2.81, 2.37, 4.29], [8.27, 0.9, 8.51], [5.98, 3.35, 5.61], [3.04, 7.4, 1.61], [3.13, 1.56, 2.05], [9.77, 4.75, 9.61], [7.58, 2.1, 3.3], [10.56, 0.29, 6.47], [9.89, 0.6, 2.39], [9.63, 6.88, 4.09], [0.47, 8.18, 7.54], [3.54, 9.66, 3.82], [1.2, 10.56, 0.41], [1.11, 6.88, 10.05], [8.36, 9.89, 4.59], [4.48, 5.98, 5.42], [6.32, 8.53, 4.74], [2.02, 4.06, 9.55], [8.81, 4.12, 5.19], [3.68, 0.36, 10.08], [9.79, 5.3, 1.43], [10.18, 2.1, 10.32], [8.76, 6.29, 7.0], [7.96, 7.61, 2.15], [1.9, 7.57, 5.07], [0.86, 3.12, 6.12], [5.64, 2.03, 8.48], [5.76, 6.96, 0.19]]}}, "density": {"method": "The volume that VASP's r²SCAN+rVV10 gave after the learned potential's quench.", "known_error": "It was 4% from the measured density (root mean square) in 45 oxide glasses and dense films.", "g_per_cm3": 2.72}, "thermal_conductivity": {"method": "Calculated by the harmonic theory of Allen and Feldman, in r²SCAN+rVV10 without spin, by our plane-wave PAW DFT code. That relaxed the cell's atoms again at its volume, to 0.003 eV/Å, and found its force constants by perturbation theory, at 500 eV and Γ. They were interpolated to 4×4×4 wavevectors, with the long-ranged forces of the Born charges. A mode's diffusivity sums its couplings to the others by the heat flux, and we gave that sum's delta function a Gaussian's standard deviation of 1.7 meV, which is four spacings of the lower half of the modes. The modes have Bose–Einstein statistics, and the structure is frozen at every temperature. Anharmonicity, the long free paths of sound waves, any electrons' heat and a film's interfaces are left out.", "known_error": "It usually reads low, and it failed its check on films. For about 55 bulk oxide glasses at room temperature, it gave a median 0.8 of the measured value, and 0.65 to 1.1 for eight in ten. About a quarter of those were measured as diffusivities, which we multiplied by our own heat capacities. For 19 oxide and nitride films the median was 0.8 too, but that range was 0.5 to 1.6, and it predicted the changes between one laboratory's films no better than assuming none. In–Zn and In–Ga–Zn oxides read 0.45 to 0.75, and no oxide of Hf or Zr could be checked. Other temperatures are nearly unchecked, and the cold values can be much lower still, as Si₃N₄'s was at 100 K.", "at_300_k_w_per_m_k": 1.07, "along_x_y_and_z_at_300_k_w_per_m_k": [1.16, 0.979, 1.08], "by_temperature_w_per_m_k": {"100 K": 0.446, "150 K": 0.674, "200 K": 0.845, "250 K": 0.974, "300 K": 1.07, "400 K": 1.21, "500 K": 1.3, "600 K": 1.35}}, "dielectric_response": {"method": "Perturbation theory in r²SCAN+rVV10 by our DFT code, on a shifted 2×2×2 mesh, with the ions' part from the harmonic modes at Γ. One soft mode can dominate that part in a cell.", "known_error": "These weren't themselves checked against measurements. In 356 oxide cells both constants were a median 2% above those of a method in VASP, whose static constant erred by about 25% against measured oxides. That one was 1.6 to 1.8 times too high for five of nine films with much La or Zr, and only 0.4 to 0.6 of the four highest measured constants, those of Nb₂O₅, SrTa₂O₆, LaLuO₃ and a bismuth borate.", "electronic_dielectric_constant": 2.97, "static_dielectric_constant": 6.66, "mean_born_charges_e": {"Mg": 2.1, "N": -2.13, "O": -1.82, "Si": 3.21}}, "run_times": ["r²SCAN+rVV10 relaxation, perturbation theory with a field and Allen–Feldman sums in our DFT code (97 atoms): 480 s on 16 vCPUs (AMD EPYC)."]}